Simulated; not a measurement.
{"formula": "C12H15N3S2", "space_group": "Cc", "property": "effective masses", "method": {"name": "r²SCAN+rVV10 without spin–orbit coupling or phonons, as the bare bands' conductivity masses, averaged over each edge's carriers at 300 K", "program": "The DFT code and BoltzTraP2 26.3.1"}, "notes": ["A carrier's mass is the harmonic mean over directions.", "The distance to the next band is the least at one k-point, among the states within 0.1 eV of the edge.", "A density-of-states mass gives the effective density of states at 300 K, and can lie under the conductivity mass where a band isn't parabolic.", "Values are capped at 50 mₑ. A heavier mass is only rough, and the interpolation's noise can make it far too light.", "Coordinates of k are in the reciprocal axes of the conventional cell.", "The remaining notes are on the crystal's structure and ground state.", "In a crystal of molecules, the gap in r²SCAN+rVV10 was typically 35 to 45% narrower than by G₀W₀ in our tests."], "structure": {"cell": {"a": 11.293, "b": 11.776, "c": 9.676, "beta": 108.08}, "sites": [["C", "4a", 0, 0.0062, 0], ["C", "4a", 0.002, 0.4217, 0.4792], ["C", "4a", 0.0162, 0.3628, 0.6097], ["C", "4a", 0.051, 0.0904, 0.1234], ["C", "4a", 0.0919, 0.3766, 0.421], ["C", "4a", 0.1563, 0.2931, 0.5196], ["C", "4a", 0.1623, 0.2178, 0.7673], ["C", "4a", 0.2243, 0.2918, 0.8992], ["C", "4a", 0.2574, 0.2736, 0.3648], ["C", "4a", 0.3351, 0.3589, 0.8851], ["C", "4a", 0.3676, 0.0261, 0.1205], ["C", "4a", 0.3906, 0.437, 0.0145], ["H", "4a", 0.0739, 0.0516, 0.4919], ["H", "4a", 0.0863, 0.0475, 0.2286], ["H", "4a", 0.0881, 0.1668, 0.7864], ["H", "4a", 0.1274, 0.1403, 0.108], ["H", "4a", 0.1546, 0.3494, 0.918], ["H", "4a", 0.2301, 0.1601, 0.7459], ["H", "4a", 0.2546, 0.2357, 0.994], ["H", "4a", 0.3063, 0.4103, 0.7857], ["H", "4a", 0.3234, 0.2405, 0.3141], ["H", "4a", 0.297, 0.0123, 0.6591], ["H", "4a", 0.3182, 0.4949, 0.0264], ["H", "4a", 0.4066, 0.3002, 0.8728], ["H", "4a", 0.4199, 0.3864, 0.1147], ["H", "4a", 0.469, 0.448, 0.3962], ["H", "4a", 0.4788, 0.35, 0.6305], ["N", "4a", 0.1101, 0.2838, 0.635], ["N", "4a", 0.248, 0.2357, 0.4884], ["N", "4a", 0.4406, 0.109, 0.1883], ["S", "4a", 0.1532, 0.3799, 0.2795], ["S", "4a", 0.388, 0.0218, 0.4605]], "relaxed_in": "r²SCAN+rVV10", "starting_structure": "a measured one from the Crystallography Open Database"}, "values": {"electron_mass_mₑ": 15, "electron_masses_by_direction_mₑ": {"at 5° from c": 7.8, "along b": 23, "at 5° from the normal to the bc plane": 34}, "electron_density_of_states_mass_mₑ": 12, "effective_density_of_conduction_states_at_300_K_per_cm3": 1.1e+21, "conduction_bottom_at": "zone-boundary point k = (0.5, 0.5, 0)", "distance_to_the_next_conduction_band_eV": 0.0, "hole_mass_mₑ": 36, "hole_masses_by_direction_mₑ": {"at 9° from [10−1]": 13, "at 18° from [101]": "over 50", "along b": "over 50"}, "hole_density_of_states_mass_mₑ": 21, "effective_density_of_valence_states_at_300_K_per_cm3": 2.4e+21, "valence_top_at": "zone-boundary point k = (0.5, 0.5, −0.5)", "distance_to_the_next_valence_band_eV": 0.0}, "ground_state": {"method": "r²SCAN+rVV10", "program": "dft", "energy_above_hull_meV_per_atom": 192, "magnetic_order": "none"}, "notes_on_the_results": {"notes": ["Holes, whose edge lies at the zone-boundary point k = (0.5, 0.5, −0.5): 13.3 mₑ at 9° from [10−1], 140 at 18° from [101] and 530 along b, with a harmonic mean of 35.6. Their density-of-states mass, with all bands and valleys, is 20.9 mₑ. At the edge's own wavevector, the next band lies 0.06 eV lower. Among the states within 0.1 eV of the edge, that vertical distance falls to zero."], "on_the_method": {"known_error": "We have no test on crystals of molecules or on bands as narrow as its electrons' and holes', whose masses depend strongly on the functional, and whose real carriers often hop as small polarons."}}, "run_times": {"this_property": ["r²SCAN+rVV10 single point with band energies, 5 runs (64 atoms, 18 k-points): from 14 s (bands at 33 k-points) to 76 s (bands at 320 k-points) on 16 vCPUs, summing to 4.1 min.", "BoltzTraP2, band interpolation and Boltzmann transport (64 atoms, 6 bands, 259 irreducible k-points): 5 s on 4 vCPUs (AMD EPYC).", "Together these used 66 vCPU-minutes."]}}